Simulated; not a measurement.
{"formula": "La2AuGa2", "space_group": "C2/m", "property": "electric field gradients and quadrupole couplings", "method": {"name": "r²SCAN", "program": "dft", "known_error": "These runs use's own PAW data, which differ from the ground state's."}, "notes": ["The gradients are for atoms at rest. Vzz is the tensor's principal value of largest size. A coupling is the size of eQVzz/h, for the isotope's tabulated quadrupole moment Q (Stone, IAEA, INDC(NDS)-0833, 2021). A site's number counts its element's sites in the structure's order.", "Spin–orbit coupling is left out, which can move the gradients at and beside Au. In our tests it moved some heavy elements' by next to nothing, and Bi's in Bi₂Se₃ by over half."], "caution": "Some of these results are doubtful; see the notes after them.", "values": {"sites": {"La1": {"Vzz_1e21_V_per_m2": 4.97, "asymmetry": 0.66, "isotope": "139La", "quadrupole_coupling_size_MHz": 24.8, "highest_NQR_line_MHz": 5.06}, "La2": {"Vzz_1e21_V_per_m2": 5.33, "asymmetry": 0.87, "isotope": "139La", "quadrupole_coupling_size_MHz": 26.5, "highest_NQR_line_MHz": 5.22}, "Au": {"Vzz_1e21_V_per_m2": 31.7, "asymmetry": 0.3, "Vzz_axis": "at 90° to its shortest bond (to Ga)", "isotope": "197Au", "quadrupole_coupling_size_MHz": 419, "highest_NQR_line_MHz": 213}, "Ga1": {"Vzz_1e21_V_per_m2": 4.59, "asymmetry": 0.29, "isotope": "69Ga", "quadrupole_coupling_size_MHz": 19.0, "highest_NQR_line_MHz": 9.62}, "Ga2": {"Vzz_1e21_V_per_m2": 2.1, "asymmetry": 0.79, "isotope": "69Ga", "quadrupole_coupling_size_MHz": 8.66, "highest_NQR_line_MHz": 4.76}}}, "structure": {"cell": {"a": 11.091, "b": 4.604, "c": 11.45, "beta": 119.46}, "sites": [["La", "4i", 0.0379, 0, 0.3384], ["La", "4i", 0.195, 0, 0.1128], ["Au", "4i", 0.2601, 0, 0.6658], ["Ga", "4i", 0.3693, 0, 0.4382], ["Ga", "4i", 0.4825, 0, 0.1055]], "relaxed_in": "r²SCAN", "starting_structure": "a calculated one from the Alexandria database"}, "ground_state": {"method": "r²SCAN", "program": "dft", "energy_above_hull_meV_per_atom": 64, "magnetic_order": "none"}, "notes_on_the_results": {"notes": ["By Löwdin's projections in the DFT code, Au's d orbitals hold 9.53 electrons, and dxy + dx²−y² − (dxz + dyz)/2 − dz² is −0.04, with z along the axis of Vzz. These counts move charge from anions to cations, so they compare only between sites with like neighbours, and to about 0.03 electron. A positive imbalance makes Vzz more positive, but uneven p orbitals, which aren't counted, often outweigh it.", "The gradient at Au is less sure than the known error says. Those of linear gold(I) were 11 to 38% too small, and those of square-planar gold(III) up to 1.9 mm/s off, most of all where the measured one is near zero.", "At La1, La2, Ga1 and Ga2, a coarser mesh of k-points may change the gradient by up to a quarter, or by 0.04 × 10²¹ V/m² where it is small.", "Where the asymmetry is near 1, Vzz's sign and axis say little."]}, "run_times": {"this_property": ["r²SCAN single point with electric field gradients (10 atoms, 1,620 k-points): 52 s on 16 vCPUs (Intel Xeon).", "r²SCAN single point with electric field gradients on a coarser k-mesh as a check (10 atoms, 980 k-points): 76 s on 16 vCPUs (Intel Xeon).", "r²SCAN single point (10 atoms, 450 k-points): 25 s on 16 vCPUs (AMD EPYC).", "Together these used 41 vCPU-minutes."]}}